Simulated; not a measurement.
{"formula": "CsTa3O6(SeO3)2", "space_group": "P-3m1", "property": "point defect", "of": {"defect": "Yb on Ta's site", "site_is_one_of": [["Ta", "1b", 0, 0, 0.5], ["Ta", "2d", "1/3", "2/3", 0.3016]]}, "method": {"name": "r²SCAN supercell at one k-point, searched from several starting structures in PBEsol, corrected for its size, and set against HSE06's band edges", "program": "VASP 6.6.1, with our DFT code for the band edges and the permittivity, and pydefect 0.10.1 for the correction", "known_error": "Levels of a 4f shell weren't checked against measurement, but in r²SCAN Eu's lay 1.1 and 2.9 eV nearer the valence band, in two crystals, than an empirical model of spectra puts them; formation energies were 0.5 eV off for Schottky and Frenkel pairs, nearly all in halides, and a like calculation of neutral oxygen vacancies was 0.8 eV off."}, "notes": ["Charges from +3 to −3 were calculated, in a supercell of 54 atoms whose images lie 9.6 Å apart. There, at one mean-value k-point, away from Γ, VASP relaxed 32 defect structures with PBEsol, and then, with r²SCAN, the best at each charge that the defect held. A relaxation stops, often at its first step in the second functional, once it is predicted to gain under 4 meV more in the first or 8 meV in the second, and that gain is counted. One that runs out of steps may have up to 50 meV left. The size correction (after Kumagai and Oba) uses a static permittivity of 8 to 61 by axis.", "The band edges are HSE06's, by our DFT code, 4.1 eV apart. Aligned by the mean electrostatic potential, HSE06's valence-band top lies 0.71 eV below r²SCAN's, and its conduction-band bottom 0.29 eV above r²SCAN's, whose gap is 3.14 eV with the supercell's settings. These values leave out spin–orbit coupling, which narrows the ground state's gap by 0.08 eV. Unless it is said below, a deep level stays put while those edges move, so its depth changes by that edge's shift.", "Only the nearest neighbours are listed, so longer bonds may be left out.", "The remaining notes are on the crystal's structure and ground state.", "In a wide-gap oxide of Ti, V, Nb, Ta, Mo or W, the gap in r²SCAN is typically 0 to 15% below the measured edge of absorption, by our tests."], "caution": "Some of these results are doubtful; see the notes after them.", "structure": {"cell": {"a": 5.549, "c": 10.662}, "sites": [["Cs", "1a", 0, 0, 0], ["Ta", "1b", 0, 0, 0.5], ["Ta", "2d", "1/3", "2/3", 0.3016], ["Se", "2d", "1/3", "2/3", 0.7501], ["O", "6i", 0.1658, 0.8342, 0.3918], ["O", "6i", 0.4925, 0.5075, 0.8233]], "relaxed_in": "r²SCAN", "starting_structure": "a measured one from the Crystallography Open Database"}, "values": {"stable_charges": null, "transition_levels": null, "formation_energy_with_fermi_level_at_valence_band_top_eV": null, "formation_energy_with_fermi_level_in_mid_gap_eV": null}, "ground_state": {"method": "r²SCAN", "program": "our DFT code", "energy_above_hull_meV_per_atom": 0, "magnetic_order": "none"}, "notes_on_the_results": {"notes": ["The defect's levels aren't settled, since at a charge of +3, +1, 0 and −1 a run didn't finish or didn't settle.", "The study goes on without counting those runs of the defect, so none of the numbers below is settled. That leaves no calculated state at a charge of +3 and +1, though one there may be stable. It may lie far lower, so any formation energy below may be far too high, and any charge beyond those that were calculated is a guess. As the Fermi level rises through the gap, the defect's charge goes from +2 to −2, then −3. (+2/−2) isn't settled: at a charge of +1, a state that holds its electron may be missing. The charge of −2 may not be stable at all, since the state at a charge of +1 may lie lower. (−2/−3) lies 3.52 eV above the valence-band top and 0.63 eV below the conduction-band bottom.", "At a charge of −3, it has 6 O at 2.17 to 2.30 Å, where Ta had 6 O at 1.88 to 2.14 Å, and lies 0.4 Å off the site. At a charge of −2, with one unpaired electron and 94% of the atoms' spin on one Yb, it has 6 O at 2.12 to 2.25 Å, where Ta had 6 O at 1.88 to 2.14 Å, and lies 0.4 Å off the site. At a charge of +2, with one unpaired electron and 70% of the atoms' spin on one Yb and two O, it has 6 O at 2.13 to 2.29 Å, where Ta had 6 O at 1.88 to 2.14 Å, and lies 0.7 Å off the site, and one O atom has moved 1.5 Å off its site, and two O have formed a bond of 1.32 Å.", "Formation energy, not settled: 1.11 eV with the Fermi level in mid-gap (0.30 eV at the valence-band top and −3.66 eV at the conduction-band bottom), under the conditions of growth that favour the defect most, with chemical potentials, counted from the elements at 0 K, of −7.52 eV for Yb and −8.26 eV for Ta, in equilibrium with O₂ gas at 1000 K and 1 bar, solid Cs₂SeO₄ from the Materials Project, solid Yb₂(SeO₃)₃ (structure by analogy) and solid YbTaO₄ from the Materials Project. Where the energy is below zero, the defect would form until it had moved the Fermi level.", "At a charge of −3 the defect can capture a hole from the valence-band top, which frees 3.52 eV. Its luminescence isn't settled, since its levels aren't, so these numbers are only for information. The atoms then move, by 1.3 amu^½ Å in mass-weighted distance, and give 0.35 eV to phonons, so the emission peaks at 3.17 eV. Of that relaxation, 0.17 eV is the correction for the cell's size, mostly for the ions' polarisation beyond it. The motion and its forces are only those within the cell. By the forces that set off that motion, the phonons' mean energy is 82 meV, and so the Huang–Rhys factor is 4.3. That makes the band 0.40 eV wide at half its height in the cold, and 0.42 eV at 300 K. The two states' parabolas cross 7.1 eV up, which is the classical barrier to capture without light. Any error in HSE06's gap passes into these energies.", "At a charge of +3, +1, 0, −1 and −3 at least one starting structure didn't settle, or rearranged the whole cell, and is left out. It didn't settle on every site, so a lower one may have been missed. Where Yb has a partly filled d or f shell, its levels are less sure, since r²SCAN misplaces such a shell. Spin–orbit coupling is left out, though it is strong in the f shell of Yb.", "These further numbers aren't settled. By r²SCAN's own states, at +2, 0, −1, −2 and −3, (+2/−2) lies 1.24 eV above the valence-band top."]}, "run_times": {"this_property": ["Our DFT code, r²SCAN single point (18 atoms, 48 k-points): 10 s on 4 vCPUs (Intel Xeon).", "Our DFT code, HSE06 single point with band energies (18 atoms, 36 k-points, bands at 1 k-point): 47 s on 16 vCPUs (AMD EPYC).", "Our DFT code, r²SCAN single point with band energies (18 atoms, 81 k-points, bands at 4 k-points): 12 s on 4 vCPUs (Intel Xeon).", "Our DFT code, r²SCAN DFPT Γ-point phonons, permittivity and Born charges with their ground state (18 atoms, 48 k-points, further k-points of its own for the field's response): 40 s on 16 vCPUs (AMD EPYC).", "pydefect, finite-size charge corrections, 30 runs: 2 to 5 s each on 4 vCPUs, summing to 79 s.", "Its runs, timed or not, include those on the perfect crystal, and any on an element, but not those behind its hull of competing phases."]}}